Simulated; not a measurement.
{"formula": "Sm4Si2O7S3", "space_group": "I4_1/amd", "property": "phonon spectrum", "method": {"name": "harmonic phonons by finite displacements in r²SCAN", "program": "Our DFT code for the forces and phonopy 4.13 for the interpolation, with our own scripts for the force constants and sums", "known_error": "In our tests of r²SCAN on insulators without moments, the highest optical frequency at Γ, without any longitudinal shift, was typically 1.3% from the measured one (91 crystals) and the entropy at 298 K 1.2% (62), with nine in ten within about 6 and 4%, but one soft polar mode was 30% too low."}, "notes": ["The force constants are from frozen waves at 2 distinct wavevectors, on a superlattice that is at least 11 Å across.", "The LO–TO splitting is from Born charges and ε∞ found by perturbation theory in our DFT code with r²SCAN.", "The optical frequencies at Γ are without the shift of the longitudinal modes.", "The sums over the modes are given whether or not the crystal survives to each temperature, and leave out anharmonicity and thermal expansion.", "The sums also lack the part of the 4f electrons that are held in the core.", "An instability between the calculated wavevectors could be missed, as could a weak one to a uniform strain.", "The Debye temperature is that of a Debye spectrum with the same mean frequency, and can lie far from the usual one, which rests on the sound waves.", "The dispersion's lines are in the reciprocal axes of the conventional cell, and run from Γ up to the wave that doubles the primitive cell. A point with * is interpolated, which is least sure for the lowest branches, and can make a real mode imaginary. At ζ = 0 the longitudinal modes have their shift for that direction. Only the lowest and the highest modes are listed, and … stands for the rest.", "Wavevectors q are in the reciprocal axes of the conventional cell.", "Our tests of these vibrations against measurement had no crystal with a partly filled 4f shell in the core.", "The remaining notes are on the crystal's structure and ground state.", "Sm is calculated as trivalent, with its 4f electrons held in the core, so their moment and levels are left out. Its PAW file is pslibrary's, regenerated with an added f projector that was set by agreement with VASP.", "Sm's empty 4f level may really lie below the conduction band, and narrow the gap.", "The gap in r²SCAN is usually too narrow, unless a real 4f level lies inside it."], "values": {"has_imaginary_modes": false, "highest_frequency_cm-1": 1044, "optical_frequencies_at_gamma_cm-1": [19, 27, 27, 69, 69, 80, 85, 86, 86, 88, 88, 89, 89, 91, 92, 95, 98, 98, 100, 104, 104, 106, 106, 109, 110, 113, 113, 116, 119, 119, 121, 121, 124, 124, 131, 131, 135, 135, 135, 143, 145, 148, 148, 148, 148, 151, 156, 156, 158, 158, 159, 160, 162, 162, 166, 170, 170, 171, 177, 183, 186, 195, 199, 199, 205, 206, 212, 212, 217, 219, 222, 224, 224, 227, 227, 235, 235, 238, 238, 238, 244, 247, 247, 249, 249, 255, 259, 259, 263, 264, 266, 266, 268, 268, 271, 271, 275, 281, 284, 286, 286, 286, 294, 296, 296, 300, 302, 303, 303, 312, 312, 315, 321, 322, 322, 325, 325, 348, 348, 352, 354, 361, 362, 362, 363, 366, 378, 393, 416, 416, 425, 433, 433, 435, 435, 437, 446, 446, 461, 461, 466, 495, 495, 508, 520, 521, 525, 527, 527, 539, 540, 540, 541, 542, 546, 563, 563, 724, 725, 733, 743, 852, 852, 852, 856, 856, 860, 867, 867, 870, 870, 887, 900, 930, 932, 933, 937, 943, 948, 953, 956, 956, 973, 973, 976, 1032, 1032, 1037, 1037], "highest_longitudinal_frequency_at_gamma_cm-1": 1044, "frequencies_at_zone_boundary_cm-1": {"q = (0, 0, 1)": [18, 18, 55, 55, 60, 60, 69, 69, 71, 71, 81, 81, 81, 81, 86, 86, 93, 93, 96, 96, 99, 99, 100, 100, 105, 105, 106, 106, 117, 117, 118, 118, 124, 124, 125, 125, 131, 131, 138, 138, 138, 138, 140, 140, 144, 144, 148, 148, 153, 153, 155, 155, 157, 157, 164, 164, 164, 164, 167, 167, 174, 174, 185, 185, 196, 196, 205, 205, 212, 212, 220, 220, 229, 229, 229, 229, 230, 230, 230, 230, 241, 241, 242, 242, 247, 247, 248, 248, 250, 250, 257, 257, 262, 262, 270, 270, 271, 271, 271, 271, 288, 288, 294, 294, 296, 296, 298, 298, 303, 303, 309, 309, 311, 311, 315, 315, 317, 317, 328, 328, 350, 350, 360, 360, 362, 362, 364, 364, 373, 373, 403, 403, 431, 431, 436, 436, 438, 438, 446, 446, 446, 446, 463, 463, 491, 491, 514, 514, 532, 532, 532, 532, 539, 539, 542, 542, 544, 544, 557, 557, 725, 725, 738, 738, 851, 851, 856, 856, 867, 867, 869, 869, 874, 874, 892, 892, 932, 932, 935, 935, 945, 945, 954, 954, 962, 962, 979, 979, 1030, 1030, 1044, 1044]}, "dispersion_cm-1": {"(ζ, 0, 0)": {"ζ = 0": [0, 0, 0, 19, 27, 27, 69, 70, 80, 85, 86, 86, 88, 88, 89, 91, 91, 92, 95, "…", 976, 997, 1032, 1037, 1037, 1044], "ζ = 1/2*": [35, 45, 48, 50, 55, 60, 68, 70, 72, 75, 79, 82, 82, 84, 85, "…", 991, 1031, 1034, 1040, 1044], "ζ = 1": [18, 18, 55, 55, 60, 60, 69, 69, 71, 71, 81, 81, 81, 81, 86, 86, 93, 93, 96, 96, 99, 99, 100, 100, 105, 105, 106, 106, 117, 117, "…", 954, 954, 962, 962, 979, 979, 1030, 1030, 1044, 1044]}, "(ζ, ζ, 0)": {"ζ = 0": [0, 0, 0, 19, 27, 27, 69, 70, 80, 85, 86, 86, 88, 88, 89, 91, 91, 92, 95, "…", 976, 997, 1032, 1037, 1037, 1044], "ζ = 1/4*": [22, 29, 41, 42, 52, 58, 68, 68, 72, 81, 81, 82, 83, 85, 88, "…", 995, 1032, 1035, 1038, 1044], "ζ = 1/2*": [44, 44, 55, 55, 63, 63, 67, 67, 72, 72, 81, 81, 84, 84, 88, 88, 90, 90, 97, 97, 102, 102, 102, 102, 110, 110, 111, 111, 113, 113, "…", 952, 952, 965, 965, 988, 988, 1033, 1033, 1041, 1041]}, "(0, 0, ζ)": {"ζ = 0": [0, 0, 0, 19, 27, 27, 69, 69, 80, 85, 86, 86, 88, 89, 89, 90, 91, 92, 95, 98, 98, 102, "…", 956, 956, 973, 973, 976, 1032, 1032, 1037, 1037], "ζ = 1/2*": [15, 15, 42, 42, 44, 65, 65, 70, 79, 79, 81, 81, 82, 83, 88, 88, 88, 92, 93, 97, 97, "…", 956, 971, 976, 976, 1031, 1031, 1040, 1040], "ζ = 1": [18, 18, 55, 55, 60, 60, 69, 69, 71, 71, 81, 81, 81, 81, 86, 86, 93, 93, 96, 96, 99, 99, 100, 100, 105, 105, 106, 106, 117, 117, "…", 954, 954, 962, 962, 979, 979, 1030, 1030, 1044, 1044]}}, "density_of_states": {"bin_width_cm-1": 100, "percent_of_modes": [11, 23, 22, 13, 7, 8, 0, 2, 6, 6, 2]}, "mean_frequency_cm-1": 362, "mean_frequency_by_element_cm-1": {"Sm": 126, "Si": 586, "O": 492, "S": 223}, "debye_temperature_of_the_mean_frequency_K": 694, "widest_gap_cm-1": 161, "branch_groups": [{"branches": 120, "range_cm-1": [0, 332], "kinetic_energy_percent": {"Sm": 40, "S": 29, "O": 25}}, {"branches": 24, "range_cm-1": [344, 466], "kinetic_energy_percent": {"O": 85}}, {"branches": 16, "range_cm-1": [489, 563], "kinetic_energy_percent": {"O": 78, "Si": 20}}, {"branches": 4, "range_cm-1": [724, 743], "kinetic_energy_percent": {"O": 62, "Si": 37}}, {"branches": 12, "range_cm-1": [851, 900], "kinetic_energy_percent": {"O": 73, "Si": 27}}, {"branches": 4, "range_cm-1": [929, 937], "kinetic_energy_percent": {"O": 64, "Si": 36}}, {"branches": 8, "range_cm-1": [943, 997], "kinetic_energy_percent": {"O": 56, "Si": 44}}, {"branches": 4, "range_cm-1": [1030, 1044], "kinetic_energy_percent": {"O": 77, "Si": 23}}], "zero_point_energy_meV_per_atom": 67.3, "vibrational_free_energy_meV_per_atom": {"50 K": 67, "100 K": 65, "200 K": 53, "298 K": 34, "600 K": -60, "1000 K": -240}, "vibrational_entropy_J_per_K_mol_atoms": {"50 K": 1.9, "100 K": 6.4, "200 K": 15.2, "298 K": 22.2, "600 K": 37.0, "1000 K": 49.0}, "isochoric_heat_capacity_J_per_K_mol_atoms": {"50 K": 3.9, "100 K": 9.4, "200 K": 15.8, "298 K": 19.0, "600 K": 22.8, "1000 K": 24.1}, "isochoric_specific_heat_at_298_K_J_per_g_K": 0.351, "mean_on_site_force_constant_N_per_m": {"Sm": 173, "Si": 726, "O": 295, "S": 106}, "rms_displacement_along_one_axis_at_298_K_Å": {"Sm": 0.078, "Si": 0.066, "O": 0.089, "S": 0.103}, "rms_displacement_along_one_axis_at_0_K_Å": {"Sm": 0.033, "Si": 0.04, "O": 0.056, "S": 0.054}, "rms_displacement_by_axis_at_298_K_Å": {"Sm": {"c": 0.071, "perpendicular to c": 0.081}, "Si": {"c": 0.071, "perpendicular to c": 0.063}, "O": {"c": 0.082, "perpendicular to c": 0.093}, "S": {"c": 0.096, "perpendicular to c": 0.106}}}, "structure": {"origin_choice": 2, "cell": {"a": 11.843, "c": 13.957}, "sites": [["Sm", "16g", 0.1717, 0.4217, 0.875], ["Sm", "16h", 0, 0.0129, 0.3418], ["Si", "16h", 0, 0.1253, 0.097], ["O", "8e", 0, 0.25, 0.1465], ["O", "16h", 0, 0.0208, 0.174], ["O", "32i", 0.1202, 0.1091, 0.0427], ["S", "4a", 0, 0.75, 0.125], ["S", "4b", 0, 0.25, 0.375], ["S", "16f", 0.3521, 0, 0]], "relaxed_in": "r²SCAN", "starting_structure": "a measured one from the Crystallography Open Database"}, "ground_state": {"method": "r²SCAN", "program": "our DFT code", "energy_above_hull_meV_per_atom": 0, "magnetic_order_without_4f_moments": "none"}, "notes_on_the_results": {"notes": ["The zone's boundary is listed only where a wave doubles the cell. The softest mode there has 65% of its kinetic energy on Sm, 17% on O and 16% on S, and moves the atoms mostly perpendicular to c. O moves furthest."]}, "run_times": {"this_property": ["Our DFT code, r²SCAN single point, 47 runs: from 20 s (64 atoms, 16 k-points) to 3.8 min (128 atoms, 8 k-points) on 16 vCPUs, summing to 52 min.", "Our DFT code, r²SCAN DFPT permittivity and Born charges with their ground state (64 atoms, 16 k-points, 144-point k-mesh for the field's response in a reduced basis): 14 min on 32 vCPUs (Intel Xeon).", "phonopy, phonon spectrum and thermal properties from given force constants (64 atoms): 37 s on 4 vCPUs (Intel Xeon).", "phonopy, phonon density of states from given force constants (64 atoms): 6 s on 4 vCPUs (Intel Xeon).", "phonopy, phonon dispersion from given force constants (64 atoms): 3 s on 4 vCPUs (Intel Xeon).", "Together these used 21 vCPU-hours."]}}